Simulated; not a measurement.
{"formula": "C12H12Cl3N2Sb", "space_group": "P-1", "property": "Mössbauer parameters", "of": {"nucleus": "121Sb"}, "method": {"name": "r²SCAN+rVV10", "program": "dft", "known_error": "In our tests its isomer shifts missed 16 measured ones by 0.5 mm/s on average, and its quadrupole couplings missed 83 measured ones of various elements, three of them Sb's, by 10% in the median."}, "notes": ["The parameters are for atoms at rest. Velocities are for the γ ray of 37.13 keV. The coupling is eQVzz, for the ground level's tabulated quadrupole moment Q of −543 mb (Stone, IAEA, INDC(NDS)-0833, 2021).", "The isomer shift is against InSb, from the density at the nucleus by a straight line that is fitted to the measured shifts of 16 sites. In our tests that line put InSb itself at +0.47 mm/s, and not at zero. How well it ranks similar crystals hasn't been tested.", "Spin–orbit coupling is left out, which can move the gradients at and beside Sb. In our tests it moved some heavy elements' by next to nothing, and Bi's in Bi₂Se₃ by over half.", "The remaining notes are on the crystal's structure and ground state.", "The gap in r²SCAN+rVV10 is typically 20 to 30% too narrow, by our tests."], "values": {"sites": {"Sb": {"isomer_shift_mm_per_s": -7.9, "quadrupole_coupling_mm_per_s": 7.01, "Vzz_1e21_V_per_m2": -16.0, "asymmetry": 0.48, "Vzz_axis": "at 74° to its shortest bond (to N)"}}}, "structure": {"cell": {"a": 8.856, "b": 9.083, "c": 9.607, "alpha": 73.62, "beta": 74.04, "gamma": 76.96}, "sites": [["N", "2i", 0.0823, 0.0746, 0.2368], ["N", "2i", 0.2882, 0.2445, 0.7533], ["H", "2i", 0.0619, 0.4329, 0.2785], ["H", "2i", 0.1062, 0.7656, 0.6884], ["H", "2i", 0.1089, 0.3698, 0.8829], ["H", "2i", 0.2665, 0.5769, 0.8512], ["H", "2i", 0.2832, 0.9257, 0.1628], ["H", "2i", 0.3218, 0.419, 0.4012], ["H", "2i", 0.3186, 0.5247, 0.1294], ["H", "2i", 0.3454, 0.6735, 0.4157], ["H", "2i", 0.4685, 0.1125, 0.123], ["H", "2i", 0.4985, 0.2904, 0.3492], ["H", "2i", 0.4799, 0.1322, 0.624], ["H", "2i", 0.4903, 0.3859, 0.0854], ["C", "2i", 0.0212, 0.2132, 0.2689], ["C", "2i", 0.1153, 0.3229, 0.2491], ["C", "2i", 0.2305, 0.3655, 0.8167], ["C", "2i", 0.2401, 0.0395, 0.1868], ["C", "2i", 0.2788, 0.2903, 0.1937], ["C", "2i", 0.3184, 0.4802, 0.7987], ["C", "2i", 0.3414, 0.1439, 0.1643], ["C", "2i", 0.3821, 0.4086, 0.1692], ["C", "2i", 0.429, 0.4046, 0.3135], ["C", "2i", 0.438, 0.2319, 0.6732], ["C", "2i", 0.4661, 0.6584, 0.3496], ["C", "2i", 0.4737, 0.471, 0.7115], ["Sb", "2i", 0.0836, 0.0838, 0.783], ["Cl", "2i", 0.0477, 0.6914, 0.3826], ["Cl", "2i", 0.22, 0.814, 0.9548], ["Cl", "2i", 0.2635, 1.0027, 0.5698]], "relaxed_in": "r²SCAN+rVV10", "starting_structure": "a measured one from the Crystallography Open Database"}, "ground_state": {"method": "r²SCAN+rVV10", "program": "dft", "energy_above_hull_meV_per_atom": 190, "magnetic_order": "none"}, "notes_on_the_results": {"notes": ["By Löwdin's projections, Sb's valence shell holds 1.88 s and 2.00 p electrons, of which the p orbital along the axis of Vzz holds 0.75 electrons, and the two across it 0.63 each on average. These counts move charge from anions to cations, so they compare only between sites with like neighbours, and to about 0.03 electron. In our tests an imbalance of under 0.2 electron followed the gradient poorly. In a few test crystals an s electron was worth about −19 mm/s of shift, and a p electron +1."]}, "run_times": {"this_property": ["r²SCAN+rVV10 single point with electric field gradients (60 atoms, 60 k-points): 27 s on 16 vCPUs (AMD EPYC).", "r²SCAN+rVV10 single point (60 atoms, 60 k-points): 52 s on 16 vCPUs (AMD EPYC).", "Together these used 21 vCPU-minutes."]}}